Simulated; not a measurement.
{"formula": "SrPdCuAl5", "space_group": "Imm2", "property": "relaxed structure and formation energy", "method": {"name": "r²SCAN", "program": "dft", "known_error": "On alloys and other crystals with few anions or none in our tests, it missed measured formation enthalpies by 0.05 eV per atom and volumes by 1.5% on average. Its competing phases and elements may have used one too. Put on one zero, their energies agreed within 0.13 meV per atom in nine of ten, but about one magnetic run in fifty ended in another state."}, "notes": ["A learned potential took the relaxation's first steps, and DFT finished it. No distortion of lower symmetry was looked for, except any that an order of spins or orbitals brings, so the crystal may be unstable against one.", "The hull is built from a list of measured and predicted phases of these elements, in the same method. Most of those were relaxed by a learned potential and then loosely by DFT, which in a few left the potential's cell as it was.", "In our tests the cohesive energies of 22 transition metals missed by 0.4 eV per atom on average, and a compound carries its elements' errors in proportion.", "The states at the Fermi level are averaged over about 0.1 eV.", "A label such as Al1 counts that element's sites, in the structure's order.", "Our list of phases has no other structure of this formula, so none was compared."], "values": {"formation_energy_eV_per_atom": -0.494, "energy_above_hull_meV_per_atom": 0, "cohesive_energy_eV_per_atom": 3.96, "band_gap_eV": 0.0, "states_at_fermi_level_per_eV_per_atom": 0.25, "unenhanced_sommerfeld_coefficient_mJ_per_K2_per_mol_of_atoms": 0.6, "density_g_per_cm3": 4.43, "volume_Å3_per_atom": 18.37, "magnetic_order": "none", "dimensions_of_bonding": 3, "is_polar": true, "nearest_neighbours_Å": {"Cu–Al": 2.35, "Pd–Al": 2.4, "Sr–Cu": 3.23}, "neighbours": {"Sr": "2 Cu at 3.23 Å, 2 Pd at 3.31 Å and 14 Al at 3.40 to 3.70 Å", "Pd": "7 Al (1 at 2.40, 2 at 2.54 and 4 at 2.59 Å) and 2 Sr at 3.31 Å", "Cu": "7 Al (1 at 2.35, 2 at 2.49 and 4 at 2.59 Å) and 2 Sr at 3.23 Å", "Al1": "1 Cu at 2.35 Å, 1 Pd at 2.40 Å (Cu–Al–Pd 180°), 8 Al (4 at 2.86 and 4 at 2.92 Å) and 2 Sr at 3.66 Å", "Al2": "1 Pd at 2.54 Å, 2 Cu at 2.59 Å, 6 Al at 2.70 to 3.07 Å and 3 Sr (2 at 3.45 and 1 at 3.64 Å)", "Al3": "1 Cu at 2.49 Å, 2 Pd at 2.59 Å, 6 Al (1 at 2.76, 4 at 2.92 and 1 at 3.07 Å) and 3 Sr (2 at 3.40 and 1 at 3.70 Å)"}, "lowest_mixture_of_other_formulas": [{"formula": "SrCu2Al5", "space_group": "Immm", "share_of_atoms": 0.5, "formation_energy_eV_per_atom": -0.324, "structure_is_from": "Alexandria"}, {"formula": "SrPd2Al5", "space_group": "Immm", "share_of_atoms": 0.5, "formation_energy_eV_per_atom": -0.655, "structure_is_from": "OQMD"}], "energy_above_that_mixture_meV_per_atom": -5}, "structure": {"cell": {"a": 4.067, "b": 7.318, "c": 9.878}, "sites": [["Sr", "2a", 0, 0, 0], ["Pd", "2b", 0, 0.5, 0.2353], ["Cu", "2b", 0, 0.5, 0.7535], ["Al", "2b", 0, 0.5, 0.9919], ["Al", "4d", 0, 0.1846, 0.3417], ["Al", "4d", 0, 0.1886, 0.6521]], "relaxed_in": "r²SCAN", "before_relaxation": {"source": "a calculated one from the Open Quantum Materials Database", "space_group": "Imm2", "cell": {"a": 4.077, "b": 7.338, "c": 9.934}, "sites": [["Sr", "2a", 0, 0, 0], ["Pd", "2b", 0, 0.5, 0.2363], ["Cu", "2b", 0, 0.5, 0.7539], ["Al", "2b", 0, 0.5, 0.9928], ["Al", "4d", 0, 0.1856, 0.3451], ["Al", "4d", 0, 0.1897, 0.6506]]}}, "notes_on_the_results": {"notes": ["The formation energy is relative to fcc Sr (ferromagnetic in r²SCAN, unlike the real metal; the moments lower that metal by about 8 meV per Sr atom), fcc Pd (ferromagnetic in r²SCAN, unlike the real metal; the moments lower that metal by about 10 meV per Pd atom), fcc Cu and fcc Al.", "The relaxed crystal is itself among the listed phases, one from OQMD.", "No moments survive from a start with parallel spins."]}, "run_times": {"relaxation_and_ground_state": ["The learned potential PET-MAD, first guess at the structure, which DFT may not use (8 atoms): 11 s on 4 vCPUs (AMD EPYC).", "r²SCAN single point, 4 runs (8 atoms): from 9 s (288 k-points, light settings) to 24 s (576 k-points) on 4 vCPUs (AMD EPYC), summing to 64 s.", "r²SCAN relaxation (8 atoms, 288 k-points, 5 steps): 11 s on 16 vCPUs (AMD EPYC).", "r²SCAN single point with band energies (8 atoms, 288 k-points, bands at 244 k-points): 14 s on 16 vCPUs (AMD EPYC).", "Together these used 12 vCPU-minutes."]}}